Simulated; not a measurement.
{"material": "amorphous SiO₂/largely crystalline HfO₂ with an oxide layer of 75% Ac and 25% Pb", "family": "dipole layers between amorphous silica and largely crystalline hafnia", "design": {"dopant": "Pb", "codopant": "Ac", "share": 75}, "added_cations_1e14_per_cm2": {"Ac": 5.44, "Pb": 1.81}, "method": "Learned potentials made this structure. NEP89 quenched the two films, and PET-MAD relaxed them, and then, with every mass set to 25 u, melted the middle of the stack at 5000 K, held it at 3200 K for 4.5 ps, cooled it to 1400 K in 9 ps and then to 100 K, and relaxed it. r²SCAN at 500 eV (PAW, Γ point, dipole correction) then relaxed it for up to 12 steps, towards 0.12 eV/Å. Atoms tagged 0 stayed where the potentials put them, and those tagged 2 moved as one body. The undoped stacks' and crystalline oxides' values were calculated beforehand in the DFT code, with the same PAW files. A threshold shift is the vacuum step of a blank, which is the same stack with a layer of HfO₂, less this stack's.", "check_against_measurements": "This method missed its check: for six elements, differences between mean shifts were 0.32 V off, where 0.25 was allowed and predicting no change gives 0.44. That supports a large change's direction, and not its size. The other quantities are unchecked. No measured shift was compared for Ac. No measured shift was compared for Pb.", "limits": "There is no silicon channel, gate metal or fixed charge, and the layer was put at the interface by hand. The potentials have no explicit long-range electrostatics. PET-MAD's energies favour large dipoles more than r²SCAN's do, so it probably exaggerates differences between layers. The slab's free faces can set its gap. The melt's height is fixed by an assumed volume for each oxide, which the added thickness mostly repeats.", "note": "This is one small glass. Its step scatters from glass to glass by 0.6 to 1.2 V, depending on the layer, so only the mean of many is a prediction. A state's shares are as the DFT code divides it among the atoms, and another division would give other shares.", "zero_of_the_shifts": "The blank only adds HfO₂ to HfO₂, which should shift nothing, yet its vacuum step lies 0.26 ± 0.05 V from that of the stack with no layer, for an unknown cause. So the zero of these shifts is unsure by about that much, and those from the blank were mostly more negative than the measured ones.", "threshold_shift_of_all_cells_V": {"mean": -0.815, "standard_error": 0.072, "cells": 127, "mean_from_the_stack_with_no_layer": -0.549}, "r2SCAN": {"vacuum_step_hafnia_less_silica_eV": 0.619, "slab_gap_eV": 3.47, "highest_filled_state_shares": {"O": 0.94, "Si": 0.0, "Hf": 0.05, "Ac": 0.01, "Pb": 0.0}, "lowest_empty_state_shares": {"O": 0.66, "Si": 0.29, "Hf": 0.01, "Ac": 0.01, "Pb": 0.04}, "threshold_shift_V": -1.503, "largest_force_left_eV_per_angstrom": 1.069, "dopants": {"Ac": {"effective_coordination_number": 6.0, "oxygen_bond_angstrom": 2.545, "share_of_its_oxygens_on_Si": 0.23, "share_of_its_oxygens_on_Hf": 0.73}, "Pb": {"effective_coordination_number": 2.53, "oxygen_bond_angstrom": 2.236, "share_of_its_oxygens_on_Si": 0.2, "share_of_its_oxygens_on_Hf": 0.6}}, "Si_O_Si_bridges": 46, "oxygens_on_one_Si": 4, "O_O_bonds": 0}, "structure_from_the_learned_potentials": {"cell_angstrom": [10.5, 10.5, 30.0], "elements": "O Si O O O O Si O O O Si O O Si O O Si Si Si O O Si O O O Si Si O Si O O O Si O O Si Si O O Si O Si O Si O O O O Si Si O O Si O O Si O O Si O O O O O O O Si O O O Si O O O Hf O O O O O Hf O O Hf O O Hf O O O Hf O O O Hf O O O Hf O Hf O O O O O O O O O O O Hf O O Hf Hf Hf O O Hf O O Hf Hf Hf Hf Hf Hf Hf O O O Hf Hf Hf O O O O O O Hf O O Ac O O O O O O O O Ac O O Pb Ac Ac Ac Ac Pb", "tags": "0100100010110011011101001011001101001001100010000001001000010111011011111122122211121122122121122121112221121222221121222221212221111111211112121111111111111111111", "positions_angstrom": [[7.891, 5.193, 6.534], [9.24, 1.798, 10.604], [6.822, 0.282, 8.264], [1.609, 0.13, 8.215], [1.856, 1.447, 10.51], [0.536, 1.276, 6.093], [8.693, 3.921, 7.198], [8.406, 7.182, 8.236], [4.844, 9.934, 10.204], [0.491, 7.145, 8.128], [8.898, 4.68, 10.301], [7.732, 1.842, 10.079], [2.058, 3.404, 5.584], [9.74, 7.282, 9.174], [9.775, 6.06, 10.3], [7.24, 9.182, 10.124], [4.563, 2.6, 8.473], [2.4, 7.762, 11.837], [3.719, 3.922, 10.988], [7.421, 5.058, 10.849], [5.439, 8.671, 7.968], [8.629, 9.365, 10.929], [3.94, 5.146, 5.446], [1.858, 6.798, 5.855], [3.019, 5.022, 10.042], [4.308, 0.776, 6.144], [6.017, 5.788, 11.154], [8.37, 8.598, 12.356], [6.03, 9.64, 9.118], [7.02, 7.79, 6.061], [0.745, 8.68, 19.196], [3.914, 0.857, 12.193], [7.302, 1.797, 8.53], [9.746, 8.679, 9.988], [4.41, 7.724, 5.7], [0.564, 7.515, 6.532], [6.883, 8.244, 13.041], [9.622, 7.086, 5.904], [4.414, 2.258, 5.396], [2.446, 1.61, 12.038], [9.211, 0.36, 11.453], [1.221, 1.483, 9.017], [6.127, 2.892, 8.571], [3.434, 6.524, 6.182], [4.998, 4.63, 11.774], [3.928, 3.719, 7.518], [5.436, 10.142, 5.787], [4.317, 1.161, 7.736], [8.194, 6.815, 6.655], [3.628, 3.622, 5.93], [8.135, 2.38, 7.246], [2.702, 6.522, 12.881], [0.884, 2.815, 6.514], [3.536, 6.479, 7.792], [10.125, 1.505, 9.301], [1.424, 10.497, 6.593], [8.848, 4.271, 8.759], [2.868, 0.084, 5.856], [5.616, 8.594, 6.351], [9.496, 3.351, 11.14], [0.703, 9.109, 6.274], [3.588, 8.822, 12.47], [2.85, 3.233, 12.173], [5.971, 9.584, 12.627], [10.112, 3.799, 6.425], [4.092, 2.696, 10.004], [3.641, 6.398, 9.404], [1.507, 2.741, 8.03], [5.236, 6.385, 9.858], [7.011, 8.02, 14.587], [4.609, 9.953, 11.814], [2.851, 7.539, 10.27], [4.563, 6.226, 18.729], [6.583, 6.295, 20.975], [10.076, 0.69, 23.075], [8.328, 10.074, 22.788], [8.302, 6.689, 18.528], [6.576, 9.752, 24.6], [8.327, 7.35, 22.596], [8.324, 2.101, 22.589], [3.097, 8.387, 14.722], [10.17, 3.439, 20.358], [3.174, 8.46, 20.258], [4.825, 8.605, 24.177], [6.362, 4.947, 16.297], [3.016, 0.844, 20.856], [1.325, 8.606, 24.181], [1.324, 4.828, 22.791], [1.552, 6.003, 18.922], [4.825, 10.075, 22.785], [8.325, 3.352, 24.175], [1.242, 7.921, 15.004], [8.326, 4.826, 22.788], [1.166, 0.876, 18.748], [8.208, 7.349, 20.389], [3.077, 2.059, 24.544], [3.08, 7.31, 24.553], [4.223, 7.058, 15.56], [6.576, 5.939, 23.079], [8.368, 9.31, 20.095], [9.976, 10.192, 19.21], [3.229, 9.92, 15.857], [4.823, 4.827, 22.789], [6.572, 7.311, 24.548], [6.574, 2.06, 24.542], [3.123, 6.028, 20.984], [10.137, 0.887, 20.942], [4.822, 7.352, 22.593], [6.028, 8.594, 19.458], [4.823, 2.101, 22.588], [10.072, 2.058, 24.547], [1.325, 10.076, 22.788], [3.075, 0.69, 23.073], [1.322, 7.354, 22.598], [8.329, 0.618, 14.821], [8.386, 2.468, 20.462], [8.327, 8.604, 24.179], [3.158, 4.754, 19.334], [3.074, 9.752, 24.601], [1.322, 2.103, 22.591], [4.824, 3.352, 24.174], [10.077, 9.751, 24.604], [10.073, 7.309, 24.557], [1.441, 7.291, 20.426], [10.075, 5.942, 23.082], [9.012, 1.244, 16.578], [1.324, 3.354, 24.177], [6.577, 0.688, 23.073], [3.074, 5.942, 23.081], [6.848, 10.394, 18.764], [10.014, 6.472, 20.849], [2.997, 3.37, 20.816], [6.041, 9.659, 17.063], [6.051, 3.437, 17.523], [4.832, 7.291, 20.406], [4.64, 2.012, 20.484], [6.574, 4.5, 24.602], [6.61, 1.227, 20.818], [1.829, 3.402, 18.536], [9.922, 3.065, 16.717], [4.384, 3.104, 16.33], [10.075, 4.499, 24.604], [1.345, 2.206, 20.358], [3.073, 4.5, 24.604], [1.024, 8.45, 12.169], [4.38, 4.854, 14.661], [6.229, 6.925, 12.284], [4.947, 0.801, 18.878], [8.768, 9.894, 17.541], [7.605, 3.725, 19.119], [0.32, 0.594, 15.925], [4.853, 3.532, 19.142], [1.438, 1.171, 13.173], [8.586, 1.299, 18.892], [3.077, 9.862, 18.377], [6.95, 1.745, 16.976], [2.091, 4.562, 15.115], [0.749, 5.902, 13.978], [9.896, 4.824, 18.395], [1.82, 2.434, 16.291], [6.443, 7.293, 16.986], [10.359, 9.934, 13.944], [6.031, 0.488, 15.271]]}, "structure_after_r2SCAN": {"cell_angstrom": [10.5, 10.5, 30.0], "elements": "O Si O O O O Si O O O Si O O Si O O Si Si Si O O Si O O O Si Si O Si O O O Si O O Si Si O O Si O Si O Si O O O O Si Si O O Si O O Si O O Si O O O O O O O Si O O O Si O O O Hf O O O O O Hf O O Hf O O Hf O O O Hf O O O Hf O O O Hf O Hf O O O O O O O O O O O Hf O O Hf Hf Hf O O Hf O O Hf Hf Hf Hf Hf Hf Hf O O O Hf Hf Hf O O O O O O Hf O O Ac O O O O O O O O Ac O O Pb Ac Ac Ac Ac Pb", "tags": "0100100010110011011101001011001101001001100010000001001000010111011011111122122211121122122121122121112221121222221121222221212221111111211112121111111111111111111", "positions_angstrom": [[7.891, 5.193, 6.534], [9.248, 1.822, 10.594], [6.822, 0.282, 8.264], [1.609, 0.13, 8.215], [1.823, 1.479, 10.508], [0.536, 1.276, 6.093], [8.693, 3.921, 7.198], [8.406, 7.182, 8.236], [4.839, 10.015, 10.142], [0.491, 7.145, 8.128], [8.891, 4.698, 10.3], [7.74, 1.871, 10.066], [2.058, 3.404, 5.584], [9.74, 7.282, 9.174], [9.788, 6.07, 10.288], [7.268, 9.16, 10.066], [4.563, 2.6, 8.473], [2.358, 7.845, 11.677], [3.712, 3.932, 10.961], [7.405, 5.118, 10.784], [5.439, 8.671, 7.968], [8.666, 9.398, 10.862], [3.94, 5.146, 5.446], [1.858, 6.798, 5.855], [3.006, 5.026, 10.01], [4.308, 0.776, 6.144], [6.01, 5.854, 11.12], [8.418, 8.594, 12.247], [6.03, 9.64, 9.118], [7.02, 7.79, 6.061], [0.727, 9.134, 18.608], [3.78, 0.787, 12.18], [7.302, 1.797, 8.53], [9.79, 8.7, 9.932], [4.41, 7.724, 5.7], [0.564, 7.515, 6.532], [6.916, 8.345, 12.927], [9.622, 7.086, 5.904], [4.414, 2.258, 5.396], [2.358, 1.636, 12.066], [9.235, 0.37, 11.382], [1.221, 1.483, 9.017], [6.127, 2.892, 8.571], [3.434, 6.524, 6.182], [5.008, 4.661, 11.694], [3.928, 3.719, 7.518], [5.436, 10.142, 5.787], [4.317, 1.161, 7.736], [8.194, 6.815, 6.655], [3.628, 3.622, 5.93], [8.135, 2.38, 7.246], [2.465, 6.537, 12.628], [0.884, 2.815, 6.514], [3.536, 6.479, 7.792], [10.118, 1.545, 9.262], [1.424, 10.497, 6.593], [8.848, 4.271, 8.759], [2.868, 0.084, 5.856], [5.616, 8.594, 6.351], [9.489, 3.379, 11.125], [0.703, 9.109, 6.274], [3.723, 8.676, 12.251], [2.863, 3.243, 12.146], [6.01, 9.669, 12.491], [10.112, 3.799, 6.425], [4.084, 2.696, 9.989], [3.593, 6.421, 9.398], [1.507, 2.741, 8.03], [5.179, 6.478, 9.866], [7.17, 8.247, 14.46], [4.592, 9.961, 11.753], [2.698, 7.587, 10.093], [4.409, 6.695, 18.244], [6.512, 6.716, 20.477], [10.002, 1.144, 22.557], [8.254, 10.528, 22.27], [8.236, 7.073, 18.075], [6.502, 10.206, 24.082], [8.253, 7.804, 22.078], [8.25, 2.555, 22.071], [2.669, 8.383, 14.39], [10.064, 3.874, 19.824], [3.11, 8.894, 19.83], [4.751, 9.058, 23.659], [6.145, 5.196, 15.961], [2.981, 1.294, 20.376], [1.251, 9.06, 23.663], [1.25, 5.282, 22.273], [1.442, 6.484, 18.415], [4.751, 10.529, 22.268], [8.251, 3.806, 23.657], [0.869, 7.714, 14.856], [8.252, 5.279, 22.271], [1.248, 1.312, 18.283], [8.138, 7.837, 19.883], [3.003, 2.513, 24.026], [3.006, 7.764, 24.035], [4.081, 7.334, 15.151], [6.502, 6.393, 22.562], [8.442, 9.755, 19.487], [9.943, 10.61, 18.309], [2.612, 10.073, 15.284], [4.749, 5.281, 22.271], [6.498, 7.765, 24.03], [6.5, 2.514, 24.024], [3.009, 6.463, 20.481], [10.053, 1.318, 20.344], [4.748, 7.806, 22.075], [6.016, 8.987, 19.081], [4.749, 2.555, 22.071], [9.998, 2.512, 24.03], [1.251, 10.53, 22.27], [3.001, 1.144, 22.556], [1.248, 7.808, 22.08], [8.322, 0.97, 14.293], [8.376, 2.764, 19.926], [8.253, 9.058, 23.661], [2.996, 5.204, 18.84], [3.0, 10.206, 24.083], [1.248, 2.557, 22.073], [4.75, 3.806, 23.656], [10.003, 10.204, 24.086], [9.999, 7.762, 24.039], [1.337, 7.775, 19.902], [10.001, 6.396, 22.564], [8.707, 1.762, 16.05], [1.25, 3.808, 23.659], [6.503, 1.142, 22.555], [3.0, 6.396, 22.563], [6.757, 10.748, 18.304], [9.942, 6.943, 20.339], [2.863, 3.818, 20.31], [5.435, 9.983, 16.715], [5.899, 3.691, 17.17], [4.744, 7.678, 19.948], [4.546, 2.496, 20.005], [6.5, 4.954, 24.084], [6.563, 1.597, 20.316], [1.655, 3.872, 18.031], [9.804, 3.417, 16.0], [4.258, 3.156, 15.894], [10.001, 4.953, 24.087], [1.233, 2.618, 19.852], [2.999, 4.954, 24.086], [1.207, 8.819, 12.205], [4.227, 5.031, 14.386], [6.255, 6.978, 12.25], [4.915, 1.4, 18.381], [8.154, 10.175, 17.004], [7.486, 3.978, 18.562], [-0.101, 0.582, 16.284], [4.724, 4.069, 18.706], [1.295, 1.351, 13.194], [8.604, 1.718, 18.26], [3.133, 10.244, 17.933], [6.739, 1.992, 16.496], [1.938, 4.734, 14.911], [0.482, 5.777, 13.769], [9.845, 5.244, 17.853], [1.678, 2.541, 15.966], [6.273, 7.615, 16.674], [10.195, 9.943, 14.078], [5.673, 0.776, 14.957]]}, "run_times": ["melt and quench of 2 cells with the learned potential PET-MAD, 64 runs (163 atoms): 2,033 to 6,212 s each on 4 vCPUs (AMD EPYC, Intel Xeon).", "r²SCAN relaxation, 128 runs (163 atoms): 341 to 1,994 s each on 16 vCPUs (AMD EPYC, Intel Xeon).", "HSE06 single point, 4 runs (163 atoms): 802 to 1,280 s each on 16 vCPUs (AMD EPYC, Intel Xeon)."]}